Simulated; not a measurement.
{"formula": "Rb2KYBr6", "space_group": "P2_1/c", "property": "band gap", "method": {"name": "HSE06, without phonons or spin–orbit coupling, but for the values that name the coupling", "program": "dft"}, "notes": ["The change that spin–orbit coupling makes to the gap is from HSE06 made self-consistent with it.", "Coordinates of k are in the reciprocal axes of the conventional cell."], "values": {"band_gap_eV": 5.84, "gap_type": "indirect, but nearly direct", "valence_top_at": "zone-boundary point k = (0.5, 0, 0)", "conduction_bottom_at": "Γ", "least_direct_gap_eV": 5.86, "least_direct_gap_at": "Γ", "band_gap_with_spin_orbit_eV": 5.68, "gap_type_with_spin_orbit": "direct", "valence_top_with_spin_orbit_at": "Γ", "least_direct_gap_with_spin_orbit_eV": 5.68}, "structure": {"cell": {"a": 7.679, "b": 8.418, "c": 13.543, "beta": 123.5}, "sites": [["Rb", "4e", 0.2164, 0.0863, 0.7509], ["K", "2a", 0, 0, 0], ["Y", "2d", 0.5, 0, 0.5], ["Br", "4e", 0.1489, 0.1723, 0.45], ["Br", "4e", 0.2784, 0.7138, 0.443], ["Br", "4e", 0.3773, 0.0327, 0.2656]], "relaxed_in": "r²SCAN+rVV10", "starting_structure": "a calculated one from the Alexandria database"}, "ground_state": {"method": "r²SCAN+rVV10", "program": "dft", "energy_above_hull_meV_per_atom": 9, "band_gap_eV": 5.03, "magnetic_order": "none"}, "notes_on_the_results": {"on_the_method": {"known_error": "In our tests on ten ionic halides to which it gave 4 to 6 eV, HSE06 was 1.1 to 2.6 eV narrower than the measured band gap."}}, "run_times": {"this_property": ["HSE06 single point with band energies (20 atoms, 8 k-points, bands at 5 k-points): 31 s on 32 vCPUs (Intel Xeon).", "HSE06 single point with band energies (20 atoms, 6 k-points, bands at 7 k-points): 36 s on 16 vCPUs (Intel Xeon).", "r²SCAN+SOC single point with band energies (20 atoms, 12 k-points, with a search for the band edges over many further k-points): 26 s on 16 vCPUs (Intel Xeon).", "HSE06+SOC single point with band energies (20 atoms, 6 k-points, bands at 1 k-point): 99 s on 32 vCPUs (Intel Xeon).", "r²SCAN single point (20 atoms, 18 k-points): 23 s on 4 vCPUs (Intel Xeon).", "r²SCAN single point (20 atoms, 60 k-points): 13 s on 16 vCPUs (Intel Xeon).", "r²SCAN single point with band energies, 2 runs (20 atoms, 18 k-points): 22 s (bands at 56 k-points) and 26 s (bands at 44 k-points) on 16 vCPUs (Intel Xeon).", "Together these used 1.7 vCPU-hours."]}}